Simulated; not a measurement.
{"formula": "Bi2(SeO3)2(SeO4)", "space_group": "C2/c", "property": "effective masses", "method": {"name": "r²SCAN without spin–orbit coupling or phonons, as the bare bands' conductivity masses, averaged over each edge's carriers at 300 K", "program": "The DFT code and BoltzTraP2 26.3.1"}, "notes": ["A carrier's mass is the harmonic mean over directions.", "The distance to the next band is the least at one k-point, among the states within 0.1 eV of the edge.", "Spin–orbit coupling on its heavy atoms can change the masses markedly.", "Coordinates of k are in the reciprocal axes of the conventional cell.", "The remaining notes are on the crystal's structure and ground state.", "With spin–orbit coupling a gap in r²SCAN is usually too narrow, so it needn't be nearer the real one than the gap without."], "caution": "Some of these results are doubtful; see the notes after them.", "values": {"electron_mass_mₑ": 1.3, "electron_masses_by_direction_mₑ": {"at 17° from a": 0.59, "along b": 2.4, "at 17° from the normal to the ab plane": 6.6}, "electron_density_of_states_mass_mₑ": 2.3, "effective_density_of_conduction_states_at_300_K_per_cm3": 8.5e+19, "conduction_bottom_at": "zone-boundary point k = (1, 0, 0)", "distance_to_the_next_conduction_band_eV": 0.22, "hole_mass_mₑ": 9.3, "hole_masses_by_direction_mₑ": {"at 24° from a": 6.2, "along b": 12, "at 24° from the normal to the ab plane": 13}, "hole_density_of_states_mass_mₑ": 8.9, "effective_density_of_valence_states_at_300_K_per_cm3": 6.6e+20, "valence_top_at": "near k = (0.32, 0, 0.33)", "distance_to_the_next_valence_band_eV": 0.0}, "structure": {"cell": {"a": 15.994, "b": 7.568, "c": 8.089, "beta": 112.99}, "sites": [["Bi", "8f", 0.18, 0.1536, 0.1505], ["Se", "4e", 0, 0.8911, 0.25], ["Se", "8f", 0.1261, 0.4271, 0.4675], ["O", "8f", 0.0196, 0.2282, 0.9318], ["O", "8f", 0.0927, 0.0121, 0.305], ["O", "8f", 0.1294, 0.3747, 0.2654], ["O", "8f", 0.1914, 0.2711, 0.6112], ["O", "8f", 0.2053, 0.3995, 0.0185]], "relaxed_in": "r²SCAN", "starting_structure": "a measured one from the Crystallography Open Database"}, "ground_state": {"method": "r²SCAN", "program": "dft", "energy_above_hull_meV_per_atom": 0, "magnetic_order": "none"}, "notes_on_the_results": {"notes": ["The remaining notes are on the crystal's structure and ground state.", "The ground state's band edges weren't searched for again with spin–orbit coupling, so its gap with that may be too wide.", "Without spin–orbit coupling, a wide gap in r²SCAN of an oxide of Bi is typically within about 10% of the measured edge of absorption."], "on_the_method": {"known_error": "We have no test on bands as narrow as its holes', whose masses depend strongly on the functional, and whose real carriers often hop as small polarons."}}, "run_times": {"this_property": ["r²SCAN single point with band energies, 6 runs (30 atoms, 3×3×3 k-mesh): from 13 s (bands at 37 k-points) to 48 s (bands at 320 k-points) on 16 vCPUs (AMD EPYC), summing to 3.5 min.", "r²SCAN single point with band energies (30 atoms, 3×3×3 k-mesh, bands at 1 k-point): 14 s on 4 vCPUs (AMD EPYC).", "BoltzTraP2, band interpolation and Boltzmann transport (30 atoms, 9 bands, 639 irreducible k-points): 23 s on 4 vCPUs (AMD EPYC).", "Together these used 59 vCPU-minutes."]}}